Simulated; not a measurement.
{"formula": "Tl3VS4", "space_group": "I-43m", "property": "relaxed structure and ground state", "method": {"name": "PBE", "program": "dft", "in_general": "The crystal is relaxed with density functional theory in a plane-wave PAW code, using PBE, a GGA functional, with spin. DFT starts from a learned potential's guess (PET-MAD or PET-OMat) where that lies near the starting structure, and from the starting structure too where the guess goes far. A few collinear magnetic orders are tried wherever a moment survives, and the relaxation keeps the starting symmetry unless such an order lowers it. All this is at 0 K, for perfectly ordered crystals, without zero-point energy, spin–orbit coupling, a Hubbard U or long-range dispersion forces.", "caveats": ["Spin–orbit coupling, which is left out, may narrow this gap. In our tests on 202 insulators with thallium, pooled over methods from PBE and r²SCAN to hybrids and G₀W₀, it took 0.15 eV off the gap in the median, and up to 1.0."]}, "structure": {"cell": {"a": 7.678}, "sites": [["Tl", "6b", 0, 0.5, 0.5], ["V", "2a", 0, 0, 0], ["S", "8c", 0.1628, 0.1628, 0.1628]], "relaxed_in": "PBE", "starting_structure": "a measured one from the Crystallography Open Database", "before_relaxation": {"space_group": "I-43m", "cell": {"a": 7.504}, "sites": [["Tl", "6b", 0, 0.5, 0.5], ["V", "2a", 0, 0, 0], ["S", "8c", 0.167, 0.167, 0.167]]}}, "values": {"volume_Å3_per_atom": 28.29, "density_g_per_cm3": 5.81, "formation_energy_eV_per_atom": -0.626, "band_gap_eV": 1.97, "least_direct_gap_eV": 1.97, "magnetic_order": "none"}, "measured": ["Measured at an unlisted temperature: a = 7.504 Å (Comptes Rendus Hebdomadaires des Seances de l'Academie des Sciences, Serie C, Sciences Chimiques 287, 47, 1978; COD 1530958). The relaxed volume is 7.1% larger. In the measured cell, the relaxed fractional coordinates put every atom within 0.06 Å of its measured place."], "notes_on_the_results": {"notes": ["Relaxed Tl₃VS₄: space group I-43m, 8 atoms in the primitive cell, 28.29 Å³ per atom, 5.81 g/cm³", "Neighbours: Tl has 4 S at 3.14 Å [TlS₄, with angles of 69 and 133°]. V has 4 S at 2.17 Å [VS₄ tetrahedron]. S has 1 V at 2.17 Å and 3 Tl at 3.14 Å. The shortest Tl–Tl distance is 3.84 Å and Tl–V 3.84 Å.", "Formation energy: −0.626 eV per atom, from hcp Tl (space group P6_3/mmc), bcc V (space group Im-3m) and orthorhombic S₈ (space group Fddd).", "Magnetism: no moments survive from a start with parallel spins.", "Band gap (PBE): 1.97 eV, direct, at N. Spin–orbit coupling, which is left out, may narrow this gap. In our tests on 202 insulators with thallium, pooled over methods from PBE and r²SCAN to hybrids and G₀W₀, it took 0.15 eV off the gap in the median, and up to 1.0."]}, "run_times": {"this_calculation": ["PBE single point (8 atoms, 4×4×4 k-mesh, spin-polarised): 8 s on 4 vCPUs (AMD EPYC).", "PBE relaxation, 2 runs (8 atoms): 7 s (4×4×4 k-mesh, 5 steps) and 7 s (6×6×6 k-mesh, 3 steps) on 4 vCPUs (AMD EPYC).", "PBE single point with band energies, 2 runs (8 atoms, 4×4×4 k-mesh): 6 s (bands at 32 k-points) and 6 s (bands at 37 k-points) on 4 vCPUs (AMD EPYC).", "Together these used 2.3 vCPU-minutes."]}}